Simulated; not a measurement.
{"formula": "CaPd7", "space_group": "Fm-3m", "property": "plasma frequency and Fermi velocity", "method": {"name": "r²SCAN", "program": "The DFT code and BoltzTraP2 26.3.1", "known_error": "In our tests on 28 metals, its plasma frequencies missed the measured ones by 13% in the median and were mostly too high, most of all in the magnets Fe and FeSn, at 1.7 and 2.6 times the measured."}, "notes": ["BoltzTraP2 interpolated the bands from 897 irreducible k-points. The sums over the Fermi surface are at 300 K, without spin–orbit coupling. The plasma frequency is Drude's, unscreened. All electrons are taken to have one mean free path λ, which isn't calculated. Correlations that make electrons heavier are left out."], "values": {"plasma_frequency_eV": 4.66, "rms_fermi_velocity_1e5_m_per_s": 2.99, "resistivity_times_mean_free_path_1e-16_ohm_m2": 8.47}, "structure": {"cell": {"a": 7.964}, "sites": [["Ca", "4a", 0, 0, 0], ["Pd", "4b", 0.5, 0.5, 0.5], ["Pd", "24d", 0, 0.25, 0.25]], "relaxed_in": "r²SCAN", "starting_structure": "a calculated one from the Alexandria database"}, "ground_state": {"method": "r²SCAN", "program": "dft", "energy_above_hull_meV_per_atom": 4, "magnetic_order": "none"}, "notes_on_the_results": {"notes": ["On their own k-mesh, these sums have 1.47 states per eV and atom at the Fermi level."]}, "run_times": {"this_property": ["r²SCAN single point with band energies, 3 runs (8 atoms, 7×7×7 k-mesh): from 9 s (bands at 29 k-points) to 15 s (bands at 145 k-points) on 4 vCPUs (AMD EPYC), summing to 36 s.", "r²SCAN single point with band energies, 7 runs (8 atoms, 7×7×7 k-mesh): from 8 s (bands at 448 k-points) to 15 s (bands at 320 k-points) on 16 vCPUs (AMD EPYC), summing to 79 s.", "BoltzTraP2, band interpolation and Boltzmann transport, 5 runs (8 atoms, 14 bands): from 9 s (29 irreducible k-points) to 39 s (897 irreducible k-points) on 4 vCPUs (AMD EPYC), summing to 93 s.", "Together these used 30 vCPU-minutes."]}}